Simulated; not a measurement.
{"series": "Ions by the loss of NEtMe from HfClₙ(NEtMe), in the gas", "what_changes": "the number of Cl ligands, n", "about": "These values are gathered from the members' own records, and the series may have further members that aren't given here. A pair of members is compared in the methods that have both. The methods disagree on it if two put it in opposite orders, each by more than any stated margin, and it's otherwise too close to tell if one is within that margin. Signs are counted likewise. A percentage is null where the mean size is within the margin. Agreement between methods doesn't show that they're right.", "quantities": [{"quantity": "the threshold at 0 K of dissociative attachment, with the electron on what is lost, in eV", "methods_and_checks": ["A threshold is the least energy that an electron has to bring for the parts at rest, with no barrier or resonance calculated, and a negative one means that the step gives out energy. Single points in PySCF, in a triple-zeta basis with diffuse functions (quadruple zeta for CCSD(T)), on ωB97X-D3(BJ) structures, with a shared spin–orbit shift and, unless the value is vertical, zero-point energy. A member may never have been made. Each ion has the lowest form that any start reached. Other isomers weren't searched for, and may lie lower. Thresholds of attachment aren't checked against measurements."], "members": [{"member": "e⁻ + Hf(NEtMe) → Hf + NEtMe⁻", "note": "One determinant may give only part of the spin–orbit lowering of the free Hf, so thresholds that produce it may be too high.", "ωB97M-V": 3.26, "PBE0-D3(BJ)": 3.35, "r²SCAN-D4": 3.31, "B2GP-PLYP-D3(BJ)": 3.43, "CCSD(T)": 3.36}, {"member": "e⁻ + HfCl2(NEtMe) → HfCl2 + NEtMe⁻", "note": "In the reference determinant of CCSD(T), HfCl2 is a mixture of spins (⟨S²⟩ is 0.51, against 0.00 for a pure singlet), which makes CCSD(T) and B2GP-PLYP-D3(BJ) less sure.", "ωB97M-V": 3.34, "PBE0-D3(BJ)": 3.58, "r²SCAN-D4": 3.62, "B2GP-PLYP-D3(BJ)": 3.62, "CCSD(T)": 3.46}, {"member": "e⁻ + HfCl3(NEtMe) → HfCl3 + NEtMe⁻", "ωB97M-V": 3.65, "PBE0-D3(BJ)": 3.62, "r²SCAN-D4": 3.53, "B2GP-PLYP-D3(BJ)": 3.78}], "agreement": {"margin": 0.05, "all methods": {"on_each_member's_sign": {"agree": 3, "disagree": 0}, "on_each_pair's_order": {"agree": 2, "disagree": 1}}, "PBE0-D3(BJ) against ωB97M-V": {"on_each_member's_sign": {"agree": 3, "disagree": 0}, "on_each_pair's_order": {"agree": 2, "disagree": 0, "too_close_to_tell": 1}, "mean_difference": 0.1, "mean_absolute_difference_as_percent_of_the_mean_size": 3.5, "mean_absolute_difference_in_changes_between_members_as_percent_of_their_mean_size": 69.2}, "r²SCAN-D4 against ωB97M-V": {"on_each_member's_sign": {"agree": 3, "disagree": 0}, "on_each_pair's_order": {"agree": 2, "disagree": 1}, "mean_difference": 0.07, "mean_absolute_difference_as_percent_of_the_mean_size": 4.4, "mean_absolute_difference_in_changes_between_members_as_percent_of_their_mean_size": 102.6}, "B2GP-PLYP-D3(BJ) against ωB97M-V": {"on_each_member's_sign": {"agree": 3, "disagree": 0}, "on_each_pair's_order": {"agree": 3, "disagree": 0}, "mean_difference": 0.193, "mean_absolute_difference_as_percent_of_the_mean_size": 5.7, "mean_absolute_difference_in_changes_between_members_as_percent_of_their_mean_size": 38.5}, "CCSD(T) against ωB97M-V": {"on_each_member's_sign": {"agree": 2, "disagree": 0}, "on_each_pair's_order": {"agree": 1, "disagree": 0}, "mean_difference": 0.11, "mean_absolute_difference_as_percent_of_the_mean_size": 3.3, "mean_absolute_difference_in_changes_between_members_as_percent_of_their_mean_size": 25.0}}}, {"quantity": "the threshold at 0 K of dissociative ionisation, in eV", "methods_and_checks": ["A threshold is the least energy that an electron has to bring for the parts at rest, with no barrier or resonance calculated, and a negative one means that the step gives out energy. Single points in PySCF, in a triple-zeta basis with diffuse functions (quadruple zeta for CCSD(T)), on ωB97X-D3(BJ) structures, with a shared spin–orbit shift and, unless the value is vertical, zero-point energy. A member may never have been made. Each ion has the lowest form that any start reached. Other isomers weren't searched for, and may lie lower. The check that follows covers only the members that are marked as within it. On 16 measured thresholds of dissociative ionisation (of halomethanes, three hydrides and three carbonyls), ωB97M-V is off by a mean of 0.25 eV (2.1%), which passes the limit of 3% that was set beforehand, as do its trends."], "members": [{"member": "e⁻ + Hf(NEtMe) → Hf⁺ + NEtMe + 2 e⁻", "note": "In ωB97M-V, Hf⁺ is a mixture of spins (⟨S²⟩ is 0.91, against 0.75 for a pure doublet), and no energy is corrected for that. One determinant may give only part of the spin–orbit lowering of the free Hf⁺, so thresholds that produce it may be too high.", "ωB97M-V": 10.28, "PBE0-D3(BJ)": 10.42, "r²SCAN-D4": 10.36, "B2GP-PLYP-D3(BJ)": 10.5, "CCSD(T)": 10.42}, {"member": "e⁻ + HfCl2(NEtMe) → HfCl2⁺ + NEtMe + 2 e⁻", "ωB97M-V": 11.58, "PBE0-D3(BJ)": 11.48, "r²SCAN-D4": 11.47, "B2GP-PLYP-D3(BJ)": 11.65, "CCSD(T)": 11.7}, {"member": "e⁻ + HfCl3(NEtMe) → HfCl3⁺ + NEtMe + 2 e⁻", "ωB97M-V": 12.0, "PBE0-D3(BJ)": 11.86, "r²SCAN-D4": 11.81, "B2GP-PLYP-D3(BJ)": 12.11}], "agreement": {"margin": 0.05, "all methods": {"on_each_member's_sign": {"agree": 3, "disagree": 0}, "on_each_pair's_order": {"agree": 3, "disagree": 0}}, "PBE0-D3(BJ) against ωB97M-V": {"on_each_member's_sign": {"agree": 3, "disagree": 0}, "on_each_pair's_order": {"agree": 3, "disagree": 0}, "mean_difference": -0.0333, "mean_absolute_difference_as_percent_of_the_mean_size": 1.1, "mean_absolute_difference_in_changes_between_members_as_percent_of_their_mean_size": 16.3}, "r²SCAN-D4 against ωB97M-V": {"on_each_member's_sign": {"agree": 3, "disagree": 0}, "on_each_pair's_order": {"agree": 3, "disagree": 0}, "mean_difference": -0.0733, "mean_absolute_difference_as_percent_of_the_mean_size": 1.1, "mean_absolute_difference_in_changes_between_members_as_percent_of_their_mean_size": 15.7}, "B2GP-PLYP-D3(BJ) against ωB97M-V": {"on_each_member's_sign": {"agree": 3, "disagree": 0}, "on_each_pair's_order": {"agree": 3, "disagree": 0}, "mean_difference": 0.133, "mean_absolute_difference_as_percent_of_the_mean_size": 1.2, "mean_absolute_difference_in_changes_between_members_as_percent_of_their_mean_size": 8.7}, "CCSD(T) against ωB97M-V": {"on_each_member's_sign": {"agree": 2, "disagree": 0}, "on_each_pair's_order": {"agree": 1, "disagree": 0}, "mean_difference": 0.13, "mean_absolute_difference_as_percent_of_the_mean_size": 1.2, "mean_absolute_difference_in_changes_between_members_as_percent_of_their_mean_size": 1.5}}}, {"quantity": "the threshold at 0 K of dissociative attachment, with the electron on what remains, in eV", "methods_and_checks": ["A threshold is the least energy that an electron has to bring for the parts at rest, with no barrier or resonance calculated, and a negative one means that the step gives out energy. Single points in PySCF, in a triple-zeta basis with diffuse functions (quadruple zeta for CCSD(T)), on ωB97X-D3(BJ) structures, with a shared spin–orbit shift and, unless the value is vertical, zero-point energy. A member may never have been made. Each ion has the lowest form that any start reached. Other isomers weren't searched for, and may lie lower. Thresholds of attachment aren't checked against measurements."], "members": [{"member": "e⁻ + HfCl2(NEtMe) → HfCl2⁻ + NEtMe", "ωB97M-V": 2.66, "PBE0-D3(BJ)": 2.79, "r²SCAN-D4": 2.89, "B2GP-PLYP-D3(BJ)": 2.84, "CCSD(T)": 2.74}, {"member": "e⁻ + HfCl3(NEtMe) → HfCl3⁻ + NEtMe", "ωB97M-V": 2.88, "PBE0-D3(BJ)": 2.91, "r²SCAN-D4": 2.93, "B2GP-PLYP-D3(BJ)": 3.02}], "agreement": {"margin": 0.05, "all methods": {"on_each_member's_sign": {"agree": 2, "disagree": 0}, "on_each_pair's_order": {"agree": 0, "disagree": 0, "too_close_to_tell": 1}}, "PBE0-D3(BJ) against ωB97M-V": {"on_each_member's_sign": {"agree": 2, "disagree": 0}, "on_each_pair's_order": {"agree": 1, "disagree": 0}, "mean_difference": 0.08, "mean_absolute_difference_as_percent_of_the_mean_size": 2.9, "mean_absolute_difference_in_changes_between_members_as_percent_of_their_mean_size": 45.5}, "r²SCAN-D4 against ωB97M-V": {"on_each_member's_sign": {"agree": 2, "disagree": 0}, "on_each_pair's_order": {"agree": 0, "disagree": 0, "too_close_to_tell": 1}, "mean_difference": 0.14, "mean_absolute_difference_as_percent_of_the_mean_size": 5.1, "mean_absolute_difference_in_changes_between_members_as_percent_of_their_mean_size": 81.8}, "B2GP-PLYP-D3(BJ) against ωB97M-V": {"on_each_member's_sign": {"agree": 2, "disagree": 0}, "on_each_pair's_order": {"agree": 1, "disagree": 0}, "mean_difference": 0.16, "mean_absolute_difference_as_percent_of_the_mean_size": 5.8, "mean_absolute_difference_in_changes_between_members_as_percent_of_their_mean_size": 18.2}}}]}